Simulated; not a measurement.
{"formula": "Ni5Cr(PO4)6", "space_group": "R3", "property": "band gap and magnetic moments under pressure", "method": {"name": "r²SCAN+U (U = 2.4 eV on Ni and 1 eV on Cr), from cells of slightly less and more volume with the shape and atoms relaxed, at 0 K", "program": "dft", "known_error": "In our tests of r²SCAN on nine mostly stiff crystals without moments, the gap's dE/d ln V was on average 1.0 eV from the measured one and its dE/dP 7 meV per GPa, though a soft crystal's error per GPa can be many times that, and those tests say nothing of a magnet's slopes."}, "notes": ["The remaining notes are on the crystal's structure and ground state.", "In our tests on oxides, the gap in r²SCAN with a U missed measured ones by 0.5 eV on average, and was about as often too wide as too narrow.", "r²SCAN+U can choose the wrong magnetic order, or give one to a crystal that really has none."], "caution": "Some of these results are doubtful; see the notes after them.", "structure": {"cell": {"a": 8.473, "c": 20.234}, "sites": [["Ni", "3a", 0, 0, 0], ["Ni", "3a", 0, 0, 0.1401], ["Ni", "3a", 0, 0, 0.2799], ["Ni", "3a", 0, 0, 0.5042], ["Ni", "3a", 0, 0, 0.6425], ["Cr", "3a", 0, 0, 0.7841], ["P", "9b", 0.0032, 0.295, 0.8919], ["P", "9b", 0.0352, 0.6675, 0.0605], ["O", "9b", 0.0062, 0.8061, 0.4542], ["O", "9b", -0.0052, 0.8236, 0.0679], ["O", "9b", 0.0548, 0.2192, 0.9515], ["O", "9b", 0.0442, 0.2005, 0.5726], ["O", "9b", 0.1373, 0.676, 0.9972], ["O", "9b", 0.1515, 0.4754, 0.4961], ["O", "9b", 0.1563, 0.4885, 0.8775], ["O", "9b", 0.1768, 0.6876, 0.3859]], "relaxed_in": "r²SCAN+U (U = 2.4 eV on Ni and 1 eV on Cr)", "starting_structure": "a calculated one from the Materials Project"}, "values": {"gap_slope_with_pressure_meV_per_GPa": null, "gap_slope_with_log_volume_eV": null, "least_direct_gap_slope_with_log_volume_eV": -0.31, "log_moment_slope_with_log_volume": 0.67, "hydrostatic_bulk_modulus_GPa": 111}, "ground_state": {"method": "r²SCAN+U", "program": "dft", "energy_above_hull_meV_per_atom": 131, "band_gap_eV": 0.26, "magnetic_order": "antiferromagnetic"}, "notes_on_the_results": {"notes": ["With 1% less and more volume (steps of 0.01 in ln V), and the shape and atoms relaxed, in the same magnetic order, the pressure changes by +1.12 and −1.11 GPa, which is a bulk modulus of 111 GPa. Each 1% of volume changes a by 0.34% and c by 0.33%.", "The r²SCAN+U gap changes by −5 meV when squeezed and by +10 meV when stretched. Those make no single slope. The squeezed side alone gives a dE/d ln V of 0.49 eV and the stretched side 1.04, and neither counts as a result.", "The least direct gap changes by +5 meV when squeezed and by −1 meV when stretched, so its dE/d ln V is −0.31 eV and its dE/dP is 2.7 meV per GPa. The two sides differ, so that slope is rough.", "The integral of the spin density's size, which is 0.41 μB per atom, changes by −0.65% when squeezed and by +0.68% when stretched, so d ln m/d ln V is 0.67.", "A slope of under 1 eV in the volume is within the method's error, so even its sign is unsure."]}, "run_times": {"this_property": ["r²SCAN+U relaxation in a fixed cell, 5 runs (72 atoms, 49 k-points, spin-polarised): from 74 s (2 steps) to 4.8 min (7 steps) on 16 vCPUs, summing to 15 min.", "r²SCAN+U single point with band energies, 3 runs (72 atoms, 49 k-points, spin-polarised): from 2.3 min (bands at 53 k-points) to 2.8 min (bands at 54 k-points) on 16 vCPUs (AMD EPYC), summing to 7.5 min.", "Together these used 6.0 vCPU-hours."]}}